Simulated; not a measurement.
{"formula": "CeRhGa", "space_group": "Pnma", "property": "magnetic moments under pressure", "method": {"name": "r²SCAN, from cells of slightly less and more volume with the shape and atoms relaxed, at 0 K", "program": "dft", "known_error": "In our tests of r²SCAN on three strongly magnetic metals, the net moment's fall with pressure was within 12% of the measured one in two of them, but three times too small in YFe₂, and in 29 crystals whose d ln m/d ln V was 1 or more, another meta-GGA found no magnetic order in half, and typically differed by a factor of two in the rest."}, "notes": ["The remaining notes are on the crystal's structure and ground state.", "r²SCAN leaves the 4f electron of trivalent Ce at the Fermi level, which can make an insulator a metal. A partly filled 4f shell has several states in r²SCAN, and a calculation can end in one that is up to 0.1 eV per atom above the lowest.", "r²SCAN can give a metal moments that are too large, or that the real one lacks, and can choose the wrong order."], "caution": "Some of these results are doubtful; see the notes after them.", "values": {"log_moment_slope_with_log_volume": 1.65, "hydrostatic_bulk_modulus_GPa": 81.4}, "structure": {"cell": {"a": 7.395, "b": 4.652, "c": 6.929}, "sites": [["Ce", "4c", 0.03, 0.25, 0.181], ["Rh", "4c", 0.3506, 0.25, 0.9377], ["Ga", "4c", 0.1904, 0.25, 0.6116]], "relaxed_in": "r²SCAN", "starting_structure": "a calculated one from the Materials Project"}, "ground_state": {"method": "r²SCAN", "program": "dft", "energy_above_hull_meV_per_atom": 25, "magnetic_order": "ferromagnetic", "kind_of_order_is_decided_in_this_method": false}, "notes_on_the_results": {"notes": ["With 2% less and more volume (steps of 0.02 in ln V), and the shape and atoms relaxed, in the same magnetic order, the pressure changes by +1.65 and −1.60 GPa, which is a bulk modulus of 81.4 GPa. Each 1% of volume changes a by 0.15%, b by 0.38% and c by 0.47%.", "The integral of the spin density's size, which is 0.34 μB per atom, changes by −3.96% when squeezed and by +2.62% when stretched, so d ln m/d ln V is 1.65. The net moment changes by −0.045 and +0.029 μB per formula unit.", "Its elastic constants didn't settle whether the structure is mechanically stable, and these results are for it with its symmetry kept.", "The remaining notes are on the crystal's structure and ground state.", "The crystal lies 25 meV per atom above another structure of this formula, one from our own calculations in space group Pnma too but with its atoms arranged differently.", "The magnetic order is undecided, since the lowest states are too close to rank with confidence."]}, "run_times": {"this_property": ["r²SCAN relaxation in a fixed cell, 8 runs (12 atoms, 400 k-points, spin-polarised): from 4.7 min (2 steps) to 20 min (3 steps) on 16 vCPUs (AMD EPYC), summing to 78 min.", "r²SCAN relaxation in a fixed cell, with its SCF unconverged, 2 runs (12 atoms, 400 k-points, spin-polarised): 4.3 to 4.4 min each on 16 vCPUs (AMD EPYC).", "Together these used 23 vCPU-hours."]}}